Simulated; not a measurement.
{"material": "amorphous C₈₆H₁₄ at 2.165 g/cm³", "nominal_atomic_percent": {"C": 86.0, "H": 14.0}, "how_its_cells_were_made": "Learned potentials (NEPs) cooled 6 melts of about 114 atoms (starting temperature 4000 K) at 35 to 560 K/ps, at the stated density. Of several coolings of each, the amorphous one of lowest energy was annealed by the learned potential PET-MAD. The amorphous ones were 4 from NEP89. VASP, in r²SCAN+rVV10 without spin, then relaxed each glass's atoms at 0 K. Springs hindered gas molecules from forming while it was hot. The density is an input. So fast a quench leaves far more dangling bonds than a real film has, and the composition may really crystallise or unmix.", "cell": "Number 4 of 4. One cell's values scatter about the glass's.", "atoms_in_the_cell": {"C": 98, "H": 16}, "structure": {"method": "A learned potential's quench, last relaxed in r²SCAN+rVV10 by our DFT code.", "cubic_cell_side_angstrom": 9.709, "positions_angstrom": {"C": [[2.23, 3.69, 9.61], [8.34, 8.11, 1.82], [7.46, 2.11, 1.46], [6.69, 9.28, 7.96], [9.16, 8.99, 7.93], [6.16, 7.05, 8.64], [4.08, 5.05, 7.07], [1.87, 8.61, 7.88], [3.51, 6.89, 3.16], [5.66, 8.0, 4.11], [2.35, 7.47, 2.37], [9.26, 3.04, 0.07], [3.28, 1.88, 2.38], [4.01, 5.46, 8.67], [6.5, 1.72, 4.8], [2.04, 1.93, 5.09], [1.55, 6.02, 8.84], [2.05, 0.72, 4.09], [8.89, 1.07, 4.02], [4.86, 1.51, 8.51], [5.61, 8.36, 8.27], [4.79, 2.04, 0.03], [1.82, 2.36, 0.36], [9.66, 4.27, 9.34], [4.92, 4.66, 3.9], [5.91, 1.97, 7.62], [6.08, 9.04, 1.36], [7.1, 3.76, 3.43], [2.82, 3.17, 3.0], [7.45, 9.23, 1.38], [0.63, 9.38, 1.13], [5.82, 4.35, 2.83], [6.13, 3.41, 7.22], [5.01, 0.26, 1.88], [7.3, 3.56, 6.25], [6.87, 0.97, 7.55], [3.2, 0.75, 6.97], [8.55, 5.13, 9.31], [0.57, 8.13, 8.12], [2.15, 3.15, 4.24], [9.2, 2.34, 3.33], [2.87, 6.53, 8.69], [7.7, 0.94, 4.71], [4.24, 8.71, 8.26], [0.49, 4.3, 5.66], [0.93, 1.98, 6.03], [8.15, 0.78, 1.19], [1.14, 9.53, 4.05], [0.02, 3.03, 6.12], [4.38, 7.94, 3.45], [7.87, 8.54, 8.17], [3.39, 0.81, 3.48], [5.3, 4.04, 5.1], [7.62, 7.24, 8.61], [7.91, 2.72, 2.73], [5.42, 4.73, 1.53], [3.05, 7.89, 8.28], [9.29, 0.55, 7.39], [3.99, 4.61, 1.33], [6.08, 9.13, 4.76], [4.11, 0.4, 7.94], [0.99, 7.17, 2.15], [4.13, 1.4, 1.18], [7.85, 7.3, 2.79], [7.8, 3.05, 0.3], [1.28, 4.63, 9.17], [8.73, 6.42, 8.83], [5.52, 0.78, 4.84], [0.38, 6.84, 8.6], [6.76, 7.05, 3.75], [3.25, 4.4, 2.55], [9.54, 9.48, 4.14], [3.59, 5.41, 3.64], [3.51, 4.42, 0.06], [0.11, 8.17, 1.65], [8.45, 2.69, 6.62], [6.16, 5.08, 0.38], [8.2, 1.42, 7.17], [7.45, 4.53, 0.17], [7.45, 9.31, 4.99], [1.99, 9.67, 1.27], [3.93, 9.23, 2.72], [2.74, 5.26, 4.89], [3.06, 5.56, 6.24], [5.47, 5.93, 9.11], [3.33, 1.51, 5.75], [0.43, 2.04, 0.38], [6.56, 3.22, 4.88], [8.63, 8.46, 4.83], [2.61, 1.3, 1.08], [1.96, 0.1, 7.16], [2.76, 8.76, 1.98], [4.16, 1.13, 4.74], [5.04, 4.2, 6.48], [9.5, 0.8, 0.86], [8.24, 7.12, 4.18], [0.81, 0.87, 6.84], [1.62, 4.35, 4.85]], "H": [[7.33, 2.57, 9.15], [9.09, 8.22, 5.79], [6.36, 3.95, 8.14], [6.43, 6.04, 3.69], [7.59, 4.61, 6.21], [0.57, 6.22, 2.47], [9.49, 3.13, 4.01], [5.55, 0.86, 2.6], [0.12, 5.2, 6.14], [8.7, 6.23, 4.6], [6.38, 2.01, 1.49], [7.8, 4.58, 3.67], [0.3, 2.22, 2.61], [2.19, 5.91, 6.76], [5.39, 2.92, 0.18], [5.77, 8.0, 1.31]]}}, "density": {"method": "It's an input.", "g_per_cm3": 2.17}, "pressure": {"method": "The static pressure at that density, in r²SCAN+rVV10 by our DFT code.", "known_error": "It was within 1.5 GPa of VASP's in 19 films. It depends on the quench, and isn't a prediction of a deposited film's stress.", "gpa": 1.9}, "thermal_conductivity": {"method": "Calculated by the harmonic theory of Allen and Feldman, in r²SCAN+rVV10 without spin, by our plane-wave PAW DFT code. That relaxed the cell's atoms again at its volume, to 0.003 eV/Å, and found its force constants by perturbation theory, at 500 eV and the k-point (¼, ¼, ¼). They were interpolated to 4×4×4 wavevectors. The long-ranged forces of the Born charges are left out in this cell, where the filled and empty levels at that k-point, which may be a defect's, lie within 0.5 eV, and the levels there are smeared by 0.05 eV. A mode's diffusivity sums its couplings to the others by the heat flux, and we gave that sum's delta function a Gaussian's standard deviation of 2.6 meV, which is four spacings of the lower half of the modes. The modes have Bose–Einstein statistics, and the structure is frozen at every temperature. Anharmonicity, the long free paths of sound waves, any electrons' heat and a film's interfaces are left out.", "known_error": "It failed its check, and can read far too low. For 17 films of silicon nitride, silicon and carbon at room temperature, it gave a median 0.7 of the measured value, and 0.4 to 1.0 for eight in ten. It told them apart no better than one constant does. Hydrogenated silicon came out at a third of the measured value, and a bulk diamond-like carbon at under a tenth. Three carbon films read 0.8 to 1.5 at room temperature, and 0.4 to 0.9 at 100 K.", "cautions": ["Some of these results are doubtful; see the notes after them."], "at_300_k_w_per_m_k": 1.6, "along_x_y_and_z_at_300_k_w_per_m_k": [2.36, 1.35, 1.08], "by_temperature_w_per_m_k": {"100 K": 0.423, "150 K": 0.742, "200 K": 1.06, "250 K": 1.35, "300 K": 1.6, "400 K": 1.98, "500 K": 2.24, "600 K": 2.42}, "notes_on_the_results": {"cautions": ["In this cell, halving or doubling the Gaussian changes the value at 100 K by 21%."]}}, "notes_on_the_results": {"remarks": ["2 of the 6 melts ended with crystallites or stacked layers, and are left out."]}, "run_times": ["r²SCAN+rVV10 relaxation, perturbation theory and Allen–Feldman sums in our DFT code (114 atoms): 400 s on 16 vCPUs (AMD EPYC)."]}